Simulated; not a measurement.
{"formula": "Li8PbO6", "space_group": "R-3", "property": "point defect", "of": {"defect": "Pb on Li's site", "site": ["Li", "6c", 0, 0, 0.3491]}, "method": {"name": "r²SCAN supercell at one k-point, searched from several starting structures in PBEsol, relaxed in VASP, given its energies by single points in our DFT code, corrected for its size, and set against HSE06's band edges", "program": "VASP 6.6.1 for the supercells' structures, with our DFT code for their energies, our DFT code for the band edges and the permittivity, and pydefect 0.10.1 for the correction", "known_error": "This sort of defect wasn't checked systematically, but donors' levels deeper than 0.1 eV were 0.4 eV from measured ones on average, and anion vacancies' 0.6 eV; formation energies were 0.5 eV off for Schottky and Frenkel pairs, nearly all in halides, and a like calculation of neutral oxygen vacancies was 0.8 eV off. All those tests but the oxygen vacancies' had VASP's energies for the supercells, and not our DFT code's. The cells weren't relaxed again in our DFT code, which would usually change the energies only slightly. A capture's relaxation and emission peak are more sensitive to that."}, "notes": ["The remaining notes are on the crystal's structure and ground state.", "The gap in r²SCAN is typically 20 to 30% too narrow, by our tests."], "caution": "Some of these results are doubtful; see the notes after them.", "structure": {"cell": {"a": 5.521, "c": 15.626}, "sites": [["Li", "6c", 0, 0, 0.3491], ["Li", "18f", 0.0199, 0.3712, 0.8787], ["Pb", "3a", 0, 0, 0], ["O", "18f", 0.0083, 0.3559, 0.7507]], "relaxed_in": "r²SCAN", "starting_structure": "a measured one from the Crystallography Open Database"}, "values": {"host_band_gap_eV": 4.08, "stable_charges": [3, 1], "further_charges_may_be_stable": true, "transition_levels": [{"charges": "+3/+1", "above_valence_band_eV": 2.05, "below_conduction_band_eV": 2.03}], "formation_energy_with_fermi_level_at_valence_band_top_eV": {"+3": -4.29, "+2": -2.22, "+1": -0.18}, "formation_energy_with_fermi_level_in_mid_gap_eV": 1.84, "growth_for_these_energies": {"favours_the_defect": "most", "chemical_potentials_from_elements_at_0_K_eV": {"Pb": -1.09, "Li": -2.27}, "in_equilibrium_with": ["solid Li₂O from the Materials Project", "solid PbO from the Materials Project"]}, "opposite_growth": {"chemical_potentials_from_elements_at_0_K_eV": {"Pb": -1.7, "Li": -2.42}, "in_equilibrium_with": ["O₂ gas at 1000 K and 1 bar", "solid Li₂O from the Materials Project"], "adds_to_formation_energy_eV": 0.45}, "capture_of_a_carrier": {"charge_before": 2, "captures": "electron", "zero_phonon_line_eV": 2.04, "relaxation_energy_eV": 0.99, "mean_phonon_energy_meV": 60, "huang_rhys_factor": 16.4, "classical_barrier_to_nonradiative_capture_eV": 0.28, "emission_peak_if_radiative_eV": 1.05, "emission_width_at_300_K_eV": 0.63}}, "ground_state": {"method": "r²SCAN", "program": "our DFT code", "energy_above_hull_meV_per_atom": 0, "magnetic_order": "none"}, "notes_on_the_results": {"notes": ["Charges from +3 to −3 were calculated, in a supercell of 90 atoms whose images lie 9.9 Å apart. There, at one mean-value k-point, away from Γ, VASP relaxed 30 defect structures with PBEsol, and then, with r²SCAN, the best at each charge that the defect held. A relaxation stops, often at its first step in the second functional, once it is predicted to gain under 4 meV more in the first or 8 meV in the second, and that gain is counted. One that runs out of steps may have up to 50 meV left. The size correction (after Kumagai and Oba) uses a static permittivity of 11.9 to 12.2 by axis. Of two sites it is on the one that is lowest at a charge of +3, by 1.66 eV in PBEsol. Its other charges were started only there, and on another site its levels may differ.", "Aligned by the mean electrostatic potential, HSE06's valence-band top lies 0.76 eV below r²SCAN's, and its conduction-band bottom 0.23 eV above r²SCAN's, whose gap is 3.10 eV with the supercell's settings. These values leave out spin–orbit coupling, which widens the ground state's gap by 0.02 eV. Unless it is said below, a deep level stays put while those edges move, so its depth changes by that edge's shift.", "The formation energies and levels are from single points in our DFT code with r²SCAN, at the same k-point, on the structures that VASP relaxed: the perfect cell's and the defect's at charges of +3, +2, +1, 0, −1, −2 and −3. The elements' energies are our DFT code's too, as the chemical potentials are. The structures, the spins, the orbitals that decide which states count and the relaxation that follows a capture are VASP's. So are r²SCAN's own gap and band edges above, and the energy by which the perfect crystal traps a carrier, which therefore compares only roughly with the energies here.", "The level (+3/+1) takes more than one electron at once, but there the charge +2 lies 0.01 eV higher, so near that a negative U isn't shown.", "At a charge of +3, it has 6 O at 2.18 to 2.21 Å, where Li had 6 O at 2.12 to 2.49 Å and 3 Li at 2.48 Å (of which 3 Li are now 2.79 Å away). At a charge of +1, it has 6 O at 2.38 to 2.52 Å and 6 Li at 2.72 to 2.75 Å, where Li had 6 O at 2.12 to 2.49 Å and 6 Li at 2.48 to 2.72 Å. At a charge of −1, it has 6 O at 2.28 to 2.70 Å and 4 Li at 2.68 to 2.78 Å, where Li had 6 O at 2.12 to 2.49 Å and 5 Li at 2.48 to 2.72 Å (of which 1 Li is now 2.79 Å away). At a charge of −3, it has 6 O at 2.26 to 2.74 Å and 2 Li at 2.73 Å, where Li had 6 O at 2.12 to 2.49 Å and 4 Li at 2.48 to 2.72 Å (of which 2 Li are now 2.78 to 2.82 Å away).", "At a charge of +2 the defect can capture an electron from the conduction-band bottom, which frees 2.04 eV. The atoms then move, by 1.7 amu^½ Å in mass-weighted distance, and give 0.99 eV to phonons, so the emission peaks at 1.05 eV. Of that relaxation, 0.42 eV is the correction for the cell's size, mostly for the ions' polarisation beyond it. The motion and its forces are only those within the cell. By the forces that set off that motion, the phonons' mean energy is 60 meV, and so the Huang–Rhys factor is 16. That makes the band 0.57 eV wide at half its height in the cold, and 0.63 eV at 300 K. The two states' parabolas cross 0.28 eV up, which is the classical barrier to capture without light. Any error in HSE06's gap passes into these energies. This capture is at the level (+2/+1), 2.04 eV above the valence-band top and 2.04 eV below the conduction-band bottom. That isn't among the levels above, since the state at a charge of +2 misses being stable by 0.01 eV where it comes nearest. In that state, with one unpaired electron and 90% of the atoms' spin on one Pb and six O, it has 6 O at 2.30 to 2.37 Å and 6 Li at 2.73 to 2.77 Å, where Li had 6 O at 2.12 to 2.49 Å and 6 Li at 2.48 to 2.72 Å. Stiff modes rule the phonons' mean energy, so the Huang–Rhys factor is a lower bound. The electron is taken from its band's edge, though by this method it first traps itself in this crystal, by 0.67 eV, which would lower the zero-phonon line by as much. In our tests in GaN, this method's emission peaks were 0.15 to 0.9 eV too low.", "At a charge of −1, but for the move of the conduction-band bottom to HSE06's, electrons are bound hardly more deeply than in the perfect crystal, if at all, and may lie on the host. So that charge isn't counted. At a charge of −3, but for the move of the conduction-band bottom to HSE06's, electrons are bound hardly more deeply than in the perfect crystal, if at all, and may lie on the host. So that charge isn't counted. Whether a charge more negative than +1 is stable isn't known, since that turns on an energy that this method can't give.", "These numbers aren't settled, and are only for information. With the Fermi level at the valence-band top, the formation energy came out at 3.34 eV at a charge of 0, 6.82 eV at −1, 10.77 eV at −2 and 14.67 eV at −3. Counted from the valence-band top, the runs put the level (+1/−1) at 3.50 eV and the level (−1/−3) at 3.93 eV.", "O₂ is taken as no richer than at 1000 K and 1 bar, and all else is at 0 K. With the Fermi level less than 1.43 eV above the valence-band top its energy is below zero, so it would form until it had pushed the Fermi level back.", "The size correction reaches 2.5 eV, so the energy at a charge of +3 is less sure. Only the nearest neighbours are listed, so longer bonds may be left out. In such a compound of Pb, HSE06's gap may be too wide as well as too narrow, and the levels' depths err with it. The edges' error also passes into the formation energies of charged states, and of those with a shallow or localised carrier."]}, "run_times": {"this_property": ["Our DFT code, r²SCAN single point (15 atoms, 4×4×4 k-mesh): 6 s on 4 vCPUs (AMD EPYC).", "Our DFT code, HSE06 single point with band energies (15 atoms, 50 k-points, bands at 2 k-points): 29 s on 16 vCPUs (AMD EPYC).", "Our DFT code, r²SCAN single point with band energies (15 atoms, 196 k-points, bands at 4 k-points): 7 s on 4 vCPUs (AMD EPYC).", "Our DFT code, r²SCAN DFPT Γ-point phonons, permittivity and Born charges with their ground state (15 atoms, 4×4×4 k-mesh, further k-points of its own for the field's response): 15 s on 16 vCPUs (AMD EPYC).", "pydefect, finite-size charge corrections, 37 runs: 2 to 3 s each on 4 vCPUs (Intel Xeon), summing to 79 s.", "Our DFT code, r²SCAN single point, 8 runs (90 atoms, 1 k-point): from 17 s to 65 s (spin-polarised) on 4 vCPUs (Intel Xeon), summing to 6.3 min.", "Its runs, timed or not, include those on the perfect crystal, and any on an element, but not those behind its hull of competing phases."]}}